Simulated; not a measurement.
{"formula": "Mg3Au2Ge", "space_group": "P4/mmm", "property": "relaxed structure and formation energy", "method": {"name": "r²SCAN", "program": "dft", "known_error": "On alloys and other crystals with few anions or none in our tests, it missed measured formation enthalpies by 0.05 eV per atom and volumes by 1.5% on average. Its competing phases and elements may have used any of our builds. Put on one zero, their energies agreed within 0.13 meV per atom in nine of ten, but about one magnetic run in fifty ended in another state."}, "notes": ["A learned potential took the relaxation's first steps, and DFT finished it. No distortion of lower symmetry was looked for, except any that an order of spins or orbitals brings, so the crystal may be unstable against one.", "The values with spin–orbit coupling rest on a further run, with no atom moved. All the others leave it out.", "The hull is built from a list of measured and predicted phases of these elements, in the same method. Most of those were relaxed by a learned potential and then loosely by DFT, which in a few left the potential's cell as it was.", "In our tests the cohesive energies of 22 transition metals missed by 0.4 eV per atom on average, and a compound carries its elements' errors in proportion.", "The states at the Fermi level are averaged over about 0.1 eV.", "A label such as Mg1 counts that element's sites, in the structure's order.", "The formation energy is relative to hcp Mg, fcc Au and diamond Ge.", "Our list of phases has no other structure of this formula, so none was compared."], "structure": {"cell": {"a": 3.295, "c": 9.924}, "sites": [["Mg", "1a", 0, 0, 0], ["Mg", "2g", 0, 0, 0.3251], ["Au", "2h", 0.5, 0.5, 0.1632], ["Ge", "1d", 0.5, 0.5, 0.5]], "relaxed_in": "r²SCAN", "before_relaxation": {"source": "a calculated one from the Alexandria database", "space_group": "P4/mmm", "cell": {"a": 3.36, "c": 9.827}, "sites": [["Mg", "1a", 0, 0, 0], ["Mg", "2g", 0, 0, 0.3229], ["Au", "2h", 0.5, 0.5, 0.1628], ["Ge", "1d", 0.5, 0.5, 0.5]]}}, "values": {"formation_energy_eV_per_atom": -0.417, "energy_above_hull_meV_per_atom": 78, "cohesive_energy_eV_per_atom": 3.06, "band_gap_eV": 0.0, "states_at_fermi_level_per_eV_per_atom": 0.29, "unenhanced_sommerfeld_coefficient_mJ_per_K2_per_mol_of_atoms": 0.67, "density_g_per_cm3": 8.31, "volume_Å3_per_atom": 17.96, "magnetic_order": "none", "formation_energy_with_spin_orbit_eV_per_atom": -0.423, "band_gap_with_spin_orbit_eV": 0.0, "states_at_fermi_level_with_spin_orbit_per_eV_per_atom": 0.3, "dimensions_of_bonding": 3, "is_polar": false, "nearest_neighbours_Å": {"Mg–Au": 2.83, "Mg–Ge": 2.91}, "neighbours": {"Mg1": "8 Au at 2.84 Å and 6 Mg (2 at 3.23 and 4 at 3.30 Å)", "Mg2": "4 Au at 2.83 Å, 4 Ge at 2.91 Å and 5 Mg (1 at 3.23 and 4 at 3.30 Å)", "Au": "8 Mg (4 at 2.83 and 4 at 2.84 Å), 5 Au (1 at 3.24 and 4 at 3.30 Å) and 1 Ge at 3.34 Å", "Ge": "8 Mg at 2.91 Å, 4 Ge at 3.30 Å and 2 Au at 3.34 Å"}, "lowest_mixture_of_other_formulas": [{"formula": "MgAu", "space_group": "Pm-3m", "share_of_atoms": 0.667, "formation_energy_eV_per_atom": -0.61, "structure_is_from": "the Materials Project"}, {"formula": "Mg2Ge", "space_group": "Fm-3m", "share_of_atoms": 0.25, "formation_energy_eV_per_atom": -0.351, "structure_is_from": "the Materials Project"}, {"formula": "Ge", "share_of_atoms": 0.083}], "energy_above_that_mixture_meV_per_atom": 78}, "notes_on_the_results": {"notes": ["No lower state came from starting with parallel or opposed spins."]}, "run_times": {"relaxation_and_ground_state": ["The learned potential PET-MAD, first guess at the structure, which DFT may not use (6 atoms): 16 s on 4 vCPUs (AMD EPYC).", "r²SCAN single point, 10 runs: from 6 s (6 atoms, 288 k-points, light settings) to 25 s (12 atoms, 144 k-points, spin-polarised, light settings) on 4 vCPUs (AMD EPYC), summing to 2.2 min.", "r²SCAN relaxation (6 atoms, 384 k-points, 6 steps): 17 s on 4 vCPUs (AMD EPYC).", "r²SCAN relaxation (6 atoms, 864 k-points, 7 steps): 7 s on 16 vCPUs (AMD EPYC).", "r²SCAN single point with band energies (6 atoms, 392 k-points, bands at 205 k-points): 22 s on 4 vCPUs (AMD EPYC).", "r²SCAN single point with density of states (6 atoms, 243 k-points, 1,944-point k-mesh for the density of states): 16 s on 4 vCPUs (AMD EPYC).", "r²SCAN+SOC single point with density of states (6 atoms, 243 k-points, 1,944-point k-mesh for the density of states): 13 s on 16 vCPUs (AMD EPYC).", "Together these used 19 vCPU-minutes."]}}